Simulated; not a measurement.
{"formula": "CoNi2Rh", "space_group": "I4/mmm", "property": "relaxed structure and formation energy", "method": {"name": "r²SCAN", "program": "dft", "known_error": "On magnetic metals in our tests, it missed measured formation enthalpies by 0.08 eV per atom and volumes by 2% on average. Its competing phases and elements may have used any of our builds. Put on one zero, their energies agreed within 0.13 meV per atom in nine of ten, but about one magnetic run in fifty ended in another state."}, "notes": ["A learned potential took the relaxation's first steps, and DFT finished it. No distortion of lower symmetry was looked for, except any that an order of spins or orbitals brings, so the crystal may be unstable against one.", "The hull is built from a list of measured and predicted phases of these elements, in the same method. Most of those were relaxed by a learned potential and then loosely by DFT, which in a few left the potential's cell as it was.", "In our tests the cohesive energies of 22 transition metals missed by 0.4 eV per atom on average, and a compound carries its elements' errors in proportion.", "The states at the Fermi level are averaged over about 0.1 eV.", "The formation energy is relative to ferromagnetic fcc Co (lower in r²SCAN than its usual form), ferromagnetic fcc Ni and fcc Rh.", "Our list of phases has no other structure of this formula, so none was compared.", "r²SCAN puts the magnetic metals Cr, Fe and Co too low in energy beside many of their compounds, so one that has been made can seem unstable, most of all where that element is among its competing phases. In our tests, the formation energies of CoSb, Co₂P, Zr₂Co, HfCo₂, FeGe, FeSi and Cr₃Si lay about 0.1 to 0.2 eV per atom above measured ones, but those of Pt's alloys with Cr or Fe (CrPt₃, FePt, FePt₃ and Fe₃Pt) lay about as far below.", "The calculation leaves out spin–orbit coupling, which is strong on Rh, and can change or remove the moments, and with them the order and any gap.", "r²SCAN can give a metal moments that are too large, or that the real one lacks, and can choose the wrong order."], "values": {"formation_energy_eV_per_atom": -0.004, "energy_above_hull_meV_per_atom": 10, "cohesive_energy_eV_per_atom": 4.87, "band_gap_eV": 0.0, "states_at_fermi_level_per_eV_per_atom": 0.74, "unenhanced_sommerfeld_coefficient_mJ_per_K2_per_mol_of_atoms": 1.74, "density_g_per_cm3": 9.97, "volume_Å3_per_atom": 11.62, "magnetic_order": "ferromagnetic", "kind_of_order_is_decided_in_this_method": true, "net_moment_μB_per_formula_unit": 4.57, "dimensions_of_bonding": 3, "is_polar": false, "nearest_neighbours_Å": {"Co–Rh": 2.52, "Ni–Ni": 2.52}, "neighbours": {"Co": "4 Rh at 2.52 Å and 8 Ni at 2.56 Å [cuboctahedron]", "Ni": "4 Ni at 2.52 Å, 4 Co at 2.56 Å and 4 Rh at 2.56 Å [cuboctahedron]", "Rh": "4 Co at 2.52 Å and 8 Ni at 2.56 Å [cuboctahedron]"}, "shortest_distances_of_other_pairs_Å": {"Co–Co": 3.56, "Rh–Rh": 3.56}, "lowest_mixture_of_other_formulas": [{"formula": "Co7Rh6", "space_group": "R-3m", "share_of_atoms": 0.406, "formation_energy_eV_per_atom": -0.029, "structure_is_from": "our own calculations"}, {"formula": "Ni4Rh", "space_group": "I4/m", "share_of_atoms": 0.312, "formation_energy_eV_per_atom": -0.002, "structure_is_from": "Alexandria"}, {"formula": "CoNi8", "space_group": "I4/mmm", "share_of_atoms": 0.281, "formation_energy_eV_per_atom": -0.007, "structure_is_from": "Alexandria"}], "energy_above_that_mixture_meV_per_atom": 10}, "structure": {"cell": {"a": 3.558, "c": 7.344}, "sites": [["Co", "2a", 0, 0, 0], ["Ni", "4d", 0, 0.5, 0.25], ["Rh", "2b", 0, 0, 0.5]], "relaxed_in": "r²SCAN", "before_relaxation": {"source": "a calculated one from the Alexandria database", "space_group": "I4/mmm", "cell": {"a": 3.603, "c": 7.36}, "sites": [["Co", "2a", 0, 0, 0], ["Ni", "4d", 0, 0.5, 0.25], ["Rh", "2b", 0, 0, 0.5]]}}, "run_times": {"relaxation_and_ground_state": ["The learned potential PET-OMat, first guess at the structure, which DFT may not use (4 atoms): 8 s on 4 vCPUs (Intel Xeon).", "r²SCAN single point, 16 runs: from 6 s (4 atoms, 972 k-points, light settings) to 50 s (8 atoms, 968 k-points, spin-polarised) on 4 vCPUs (Intel Xeon), summing to 5.5 min.", "r²SCAN single point, 3 runs (spin-polarised, light settings): from 7 s to 13 s (both of those: 8 atoms, 512 k-points) on 16 vCPUs, summing to 31 s.", "r²SCAN relaxation (4 atoms, 864 k-points, spin-polarised, 5 steps): 19 s on 4 vCPUs (Intel Xeon).", "r²SCAN relaxation, 8 runs (spin-polarised): from 8 s (8 atoms, 384 k-points, 5 steps) to 97 s (8 atoms, 900 k-points, 7 steps) on 16 vCPUs, summing to 4.5 min.", "r²SCAN single point with band energies (4 atoms, 4,800 k-points, bands at 392 k-points, spin-polarised): 25 s on 16 vCPUs (Intel Xeon).", "Together these used 1.8 vCPU-hours."]}}